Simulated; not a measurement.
{"formula": "Y(OH)2Br", "space_group": "P2_1/m", "property": "orbital make-up of the electronic states", "method": {"name": "r²SCAN+rVV10, with Löwdin's projections of the states", "program": "our DFT code", "known_error": "In our tests on 61 crystals, our DFT code and VASP agreed within 0.05 eV on a centre and 1 point on a share nine times in ten, but another choice of orbitals often changes a share by 10 to 60% of itself, and typically moves a centre by 0.1 eV, or by 0.3 for an early metal's d and 0.7 for a metal's p."}, "notes": ["Our DFT code projects the states on free atoms' orbitals, made orthogonal by Löwdin's method, and our own script averages over energy, so counts and shares are approximate.", "A shell's centre is the mean energy of the middle 80% of its filled states, over all its element's atoms, and its marks are the means around their 10% and 90% points. Its count includes its share of the bonds, so a formally empty shell has one too.", "What a shell has below the lowest energy that is counted, as in the 2s bands of N, O and F, is left out, so its count can be short.", "Energies are from the valence-band top, and states are counted down to −12 eV. A shell may have gaps between its marks, so its centre is a mean and needn't be a level. Weight in a distant band can pull a mark far out, and the centre too.", "The shares of the highest filled and the lowest empty state are means over any states that are degenerate with them. Those within 0.3 eV can differ, since a flatter band nearby can outweigh that state.", "The rest of the states lies in shells that aren't named, such as most elements' outer s, or in no orbital, as between the atoms. Most metals' empty p shells aren't projected on, so their neighbours' counts and shares take in part of that weight.", "The d shell of Y is wide enough to take in part of the neighbours' states, so its weight in the filled states can be too high.", "These states are calculated without spin–orbit coupling, which would split Br 4p.", "The remaining notes are on the crystal's structure and ground state.", "The gap in r²SCAN+rVV10 is typically 20 to 30% too narrow, by our tests."], "structure": {"cell": {"a": 6.21, "b": 3.68, "c": 6.877, "beta": 107.24}, "sites": [["Y", "2e", 0.2132, 0.25, 0.3936], ["O", "2e", 0.0488, 0.25, 0.6553], ["O", "2e", 0.6052, 0.25, 0.4171], ["H", "2e", 0.1461, 0.25, 0.7946], ["H", "2e", 0.6202, 0.25, 0.2808], ["Br", "2e", 0.7261, 0.25, 0.9304]], "relaxed_in": "r²SCAN+rVV10", "starting_structure": "a calculated one, made by putting other elements into a structure from the Materials Project or the Crystallography Open Database and relaxing it with the learned potential PET-OMat"}, "values": {"filled_shells": {"Y 4d": {"electrons_per_atom": 1.2, "centre_eV": -3.39, "lower_mark_eV": -6.4, "upper_mark_eV": -1.5}, "O 2p": {"electrons_per_atom": 5.0, "centre_eV": -3.6, "lower_mark_eV": -6.5, "upper_mark_eV": -1.7}, "H 1s": {"electrons_per_atom": 0.3, "centre_eV": -6.26, "lower_mark_eV": -6.8, "upper_mark_eV": -4.5}, "Br 4p": {"electrons_per_atom": 5.5, "centre_eV": -1.54, "lower_mark_eV": -3.1, "upper_mark_eV": -0.5}}, "shares_within_0.3_eV_of_the_valence_band_top_percent": {"Br 4p": 90, "O 2p": 8, "Y 4d": 2, "the rest": 1}, "shares_within_0.3_eV_of_the_conduction_band_bottom_percent": {"Y 4d": 81, "H 1s": 3, "O 2p": 3, "Br 4p": 1, "the rest": 12}, "shares_of_the_highest_filled_state_percent": {"Br 4p": 87, "O 2p": 11, "Y 4d": 1, "the rest": 1}, "shares_of_the_lowest_empty_state_percent": {"Y 4d": 80, "H 1s": 4, "O 2p": 3, "the rest": 14}}, "ground_state": {"method": "r²SCAN+rVV10", "program": "our DFT code", "energy_above_hull_meV_per_atom": 0, "magnetic_order": "none"}, "run_times": {"this_property": ["Our DFT code, r²SCAN+rVV10 single point with density of states (12 atoms, 140 k-points, 1,350-point k-mesh for the density of states): 36 s on 16 vCPUs (Intel Xeon)."]}}